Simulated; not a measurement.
{"material": "amorphous As₂₂Se₄₀Te₃₈", "family": "infrared chalcogenide glasses", "design": {"base": "Te", "second": "Se", "second_percent": 40, "third": "As", "third_percent": 22, "fourth": null, "fourth_percent": 0}, "nominal_atomic_percent": {"As": 22.0, "Se": 40.0, "Te": 38.0}, "method": "One cell of this glass, which learned potentials quenched from the melt and DFT then relaxed. One cell's values scatter about the glass's. The melts were cooled under a load, which was chosen to bring six trial glasses near their measured densities. So fast a quench leaves more disorder than a real glass has, and the composition may really crystallise or unmix. VASP then calculated the cells in r²SCAN+rVV10 at one k-point, without spin. A cell counts as relaxed if no force is over 0.15 eV/Å. A learned potential proposes how the ions follow a strain or a field, and directions in which it slides are pinned. That can leave one cell's modulus a fifth too high. The moduli are Voigt's averages, an upper bound. Neighbours are counted within 0.4 Å of the sum of their covalent radii but not across four-membered rings, and their means are over the atoms. The mean bond length averages each kind of bond's median. The formation energy is from the elements' crystals and molecules, whose runs had their own cutoff and k-meshes, with no correction. The electrons' responses are plain r²SCAN's. The spectrum is of independent electrons on a finer mesh, with the empty bands raised by HSE06's shift. Tauc's line is fitted where α is 100,000 to 400,000 per cm. The index is at 1550 nm, from that spectrum alone. The index leaves out the defects' absorption, below the Tauc gap or under 0.25 eV in r²SCAN. A nearly gapless cell's index can be a fifth from the others'.", "check_against_measurements": {"summary": "Against measurements on chalcogenide films and glasses, this method's mean error, and its root-mean-square error in a change, were: density 3% low and 4% (32 cases, and 1 with no value); Young's modulus 14% low and 20% (32 cases); index 7% high and 11% (18 cases); dielectric constant κ 4% high and 24% (8 cases, and 2 with no value); Tauc gap 22% low and 29% (27 cases). Over amorphous materials of all sorts, they were 1% high and 2% for 50 bond lengths, and 1% high and 13% for 53 coordination numbers. Between like materials the Tauc gap did no better than predicting no change. There were too few cases to judge dielectric constant κ. No formation energy or thermal conductivity was compared.", "properties": {"density": {"bar": "met", "least_change_taken_as_resolved": "10%"}, "Young's modulus": {"bar": "missed, with an error in a change of 20%, against a bar of 13% and 44% for predicting no change", "least_change_taken_as_resolved": "22%"}, "refractive index": {"bar": "missed, with an error in a change of 11%, against a bar of 3.5% and 22% for predicting no change", "least_change_taken_as_resolved": "13%"}, "mean bond length": {"bar": "missed, with an error in a change of 2.7% among films, against a bar of 2% and 22% for predicting no change", "least_change_taken_as_resolved": "4%"}, "mean coordination number": {"bar": "missed, with an error in a change of 13% (15% among films), against a bar of 10% and 69% for predicting no change", "least_change_taken_as_resolved": "17%"}}, "failed": {"Tauc gap, between like materials": "an error in a change of 29%, against a bar of 9% and 24% for predicting no change"}}, "atoms_in_the_cell": {"As": 22, "Se": 40, "Te": 38}, "density_g_per_cm3": 5.096, "youngs_modulus_gpa": 18.531, "mean_coordination": 2.32, "mean_bond_length_angstrom": 2.579, "formation_energy_ev_per_atom": 0.049, "refractive_index": 3.968, "tauc_gap_ev": 0.875, "bulk_modulus_gpa": 17.443, "shear_modulus_gpa": 7.004, "hse06_gap_between_levels_at_gamma_ev": 0.474, "failures": ["It gave no response to a field. Its gap in r²SCAN is under 0.25 eV, which is too narrow for a finite field."], "structure_from_the_learned_potential": {"cubic_cell_side_angstrom": 14.694, "positions_angstrom": {"As": [[9.764, 0.807, 2.998], [8.45, 5.543, 13.649], [13.971, 1.626, 13.165], [10.475, 9.398, 7.817], [6.743, 2.318, 0.432], [3.342, 2.02, 1.301], [1.987, 9.313, 0.197], [5.96, 3.502, 11.591], [4.512, 2.42, 4.872], [11.002, 14.013, 13.689], [2.21, 6.375, 9.661], [4.422, 10.247, 9.043], [5.097, 2.027, 8.298], [2.531, 5.065, 6.491], [1.066, 13.337, 3.815], [13.667, 3.498, 4.046], [2.898, 13.669, 8.913], [9.945, 4.376, 2.721], [3.71, 12.262, 1.811], [10.253, 12.64, 4.352], [11.606, 9.305, 3.125], [7.488, 11.207, 6.917]], "Se": [[5.559, 4.467, 0.828], [8.232, 2.702, 3.281], [2.365, 4.169, 8.727], [6.763, 0.632, 7.131], [13.485, 8.685, 9.171], [6.165, 9.326, 7.606], [11.953, 12.903, 2.658], [5.585, 10.128, 11.272], [8.481, 11.378, 9.123], [11.287, 3.265, 4.397], [1.929, 7.244, 7.374], [2.349, 12.343, 10.848], [1.889, 0.261, 0.493], [10.003, 6.326, 9.008], [10.978, 7.343, 4.372], [8.304, 3.684, 12.081], [7.952, 8.026, 1.17], [10.946, 12.388, 11.858], [1.648, 11.348, 2.608], [11.463, 8.223, 1.004], [12.441, 0.56, 8.789], [14.373, 3.014, 11.242], [4.06, 0.794, 10.084], [10.135, 0.173, 5.279], [9.018, 9.626, 5.883], [14.066, 1.442, 5.299], [14.272, 5.138, 5.664], [4.445, 12.275, 5.101], [14.015, 9.088, 3.382], [5.306, 1.867, 13.208], [11.682, 1.288, 12.43], [8.679, 0.04, 13.638], [5.021, 12.548, 8.651], [5.434, 0.705, 1.644], [2.528, 1.933, 3.568], [13.852, 3.48, 0.158], [3.232, 1.703, 6.787], [3.516, 11.15, 14.33], [11.949, 11.284, 7.621], [5.968, 0.513, 4.796]], "Te": [[12.087, 5.349, 7.418], [13.683, 12.143, 4.87], [5.468, 5.289, 3.283], [14.461, 12.337, 10.791], [5.483, 10.742, 3.049], [13.703, 6.358, 10.172], [10.68, 8.346, 11.503], [7.536, 7.233, 3.504], [14.406, 14.656, 1.953], [12.436, 8.028, 6.538], [10.38, 2.303, 8.684], [3.722, 7.633, 1.343], [14.223, 7.295, 12.735], [8.45, 0.685, 9.783], [14.068, 2.177, 7.753], [14.319, 12.857, 13.511], [7.23, 4.593, 6.205], [10.806, 10.43, 13.579], [1.869, 6.225, 2.964], [4.904, 6.778, 9.927], [2.043, 3.81, 11.933], [10.691, 3.095, 0.509], [8.156, 4.585, 8.852], [8.09, 7.699, 12.147], [11.061, 5.29, 13.571], [1.554, 4.473, 14.656], [1.961, 8.573, 12.36], [6.035, 12.607, 11.786], [0.808, 11.395, 7.057], [6.031, 9.622, 0.285], [5.012, 6.26, 6.426], [7.503, 12.447, 14.228], [8.212, 13.323, 2.769], [13.386, 10.517, 14.635], [4.9, 5.806, 12.54], [10.136, 13.178, 8.434], [3.054, 10.318, 5.957], [14.17, 7.042, 1.782]]}}, "structure_relaxed_by_dft": {"cubic_cell_side_angstrom": 14.654, "positions_angstrom": {"As": [[9.683, 0.808, 2.853], [8.478, 5.591, 13.667], [13.887, 1.502, 12.925], [10.602, 9.562, 8.026], [6.745, 2.184, 0.343], [3.323, 1.949, 1.239], [2.153, 9.446, 0.216], [5.825, 3.479, 11.508], [4.409, 2.408, 4.764], [11.039, 13.808, 13.567], [2.13, 6.496, 9.452], [4.437, 10.196, 9.331], [5.045, 2.06, 8.208], [2.774, 5.031, 6.405], [0.875, 13.322, 3.86], [13.495, 3.457, 3.739], [3.026, 13.567, 8.927], [9.815, 4.316, 2.383], [3.748, 12.243, 2.223], [10.022, 12.376, 3.932], [11.525, 9.067, 2.897], [7.499, 11.232, 7.244]], "Se": [[5.602, 4.345, 0.716], [8.142, 2.687, 3.16], [2.375, 4.218, 8.678], [6.698, 0.655, 7.104], [13.942, 8.644, 8.937], [6.256, 9.299, 7.975], [11.837, 12.913, 2.461], [5.316, 10.011, 11.75], [8.554, 11.483, 9.408], [11.14, 3.29, 4.162], [1.921, 7.208, 7.124], [2.31, 12.297, 10.84], [1.969, 0.088, 0.443], [9.917, 6.519, 8.782], [10.873, 7.301, 4.353], [8.151, 3.724, 12.091], [8.356, 8.19, 1.467], [10.957, 12.039, 11.897], [1.646, 11.284, 2.835], [11.611, 7.767, 0.882], [12.263, 0.745, 8.683], [14.316, 2.998, 11.092], [3.912, 0.889, 10.025], [9.656, 14.497, 5.084], [9.12, 9.777, 6.128], [13.738, 1.43, 5.055], [14.299, 5.115, 5.335], [4.326, 12.387, 5.411], [13.94, 8.863, 3.337], [5.208, 1.823, 13.137], [11.634, 1.061, 12.162], [8.689, 14.55, 13.529], [5.213, 12.517, 9.133], [5.392, 0.529, 1.466], [2.427, 1.844, 3.481], [13.598, 3.369, 14.611], [3.156, 1.733, 6.722], [3.79, 11.22, 14.597], [11.975, 11.533, 8.013], [5.845, 0.492, 4.718]], "Te": [[12.533, 5.205, 7.207], [13.328, 12.182, 4.751], [5.589, 5.382, 3.071], [14.385, 12.198, 10.716], [5.453, 10.699, 3.513], [13.706, 6.429, 10.255], [10.584, 7.677, 11.14], [7.948, 6.959, 3.68], [14.451, 0.016, 1.812], [12.515, 8.133, 6.655], [10.155, 2.575, 8.639], [3.74, 7.44, 1.117], [14.145, 7.833, 12.656], [8.203, 0.922, 9.708], [13.862, 2.301, 7.48], [14.288, 12.796, 13.435], [7.269, 4.66, 6.312], [10.957, 10.017, 13.618], [2.11, 6.678, 3.22], [4.796, 6.885, 9.916], [1.972, 3.928, 11.838], [10.53, 2.99, 0.19], [8.061, 4.741, 9.015], [8.039, 7.777, 12.231], [11.025, 5.247, 13.102], [1.383, 4.252, 14.6], [2.15, 8.755, 12.325], [6.005, 12.465, 12.042], [0.44, 11.487, 7.11], [6.215, 9.55, 0.794], [5.094, 6.365, 6.302], [7.806, 12.227, 14.363], [7.918, 13.375, 2.556], [13.546, 10.474, 0.016], [4.73, 5.755, 12.424], [10.077, 13.361, 8.525], [2.97, 10.521, 6.498], [14.426, 6.974, 1.66]]}}, "run_times": ["melt and quench on a learned NEP in LAMMPS, and an anneal on PET-MAD-S 1.6, 6 runs (100 atoms): 1,203 to 1,360 s each on 4 vCPUs (AMD EPYC).", "r²SCAN+rVV10 relaxation in VASP, 6 runs (100 atoms): 1,554 to 4,604 s each on 16 vCPUs (AMD EPYC).", "r²SCAN response to a field in VASP, 2 runs (100 atoms): 4,089 to 4,124 s each on 16 vCPUs (AMD EPYC).", "r²SCAN+rVV10 force constants in VASP, 2 runs (100 atoms): 800 to 898 s each on 16 vCPUs (AMD EPYC).", "r²SCAN+rVV10 elastic constants in VASP, 5 runs (100 atoms): 1,216 to 1,756 s each on 16 vCPUs (AMD EPYC).", "HSE06 levels in VASP, 3 runs (100 atoms): 167 to 380 s each on 16 vCPUs (AMD EPYC, Intel Xeon).", "r²SCAN optical spectrum in VASP, 3 runs (100 atoms): 502 to 816 s each on 16 vCPUs (AMD EPYC, Intel Xeon).", "r²SCAN response to a field in VASP, with no result: 176 s on 16 vCPUs (AMD EPYC)."]}